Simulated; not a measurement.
{"formula": "Mg4Te3Se", "space_group": "P-4m2", "property": "electronic permittivity and Born charges", "method": {"name": "HSE06 perturbation theory, with the ions held, on the structure from r²SCAN+rVV10", "program": "dft", "known_error": "In our tests of HSE06 on 19 crystals without moments, the electronic permittivity was typically 2% from the measured one, and at worst 35% too low."}, "notes": ["Those differ slightly, which adds to the error of any difference between the runs, and can by itself fail a check.", "The indices and the reflectance, at normal incidence, hold well below the gap and above the vibrations, and the polarisability is by Clausius and Mossotti's relation. A single permittivity is a mean over directions, and the single index and the reflectance follow from the mean electronic permittivity. The principal indices are listed lowest first, and the birefringence is their spread.", "Tensors have x along a and y in the plane of a and b, and a Born tensor is that of the atom at its site's listed position, with a row for each direction of the field. An element's sites are numbered in the structure's order.", "The structure's stability wasn't tested in HSE06.", "The values leave out spin–orbit coupling.", "The remaining notes are on the crystal's structure and ground state.", "The gap in r²SCAN+rVV10 is typically 20 to 30% too narrow, by our tests.", "With spin–orbit coupling a gap in r²SCAN+rVV10 is usually too narrow, so it needn't be nearer the real one than the gap without."], "caution": "Some of these results are doubtful; see the notes after them.", "structure": {"cell": {"a": 4.476, "c": 12.533}, "sites": [["Mg", "2g", 0, 0.5, 0.1314], ["Mg", "2g", 0, 0.5, 0.6074], ["Te", "1a", 0, 0, 0], ["Te", "2f", 0.5, 0.5, 0.2623], ["Se", "1d", 0, 0, 0.5]], "relaxed_in": "r²SCAN+rVV10", "starting_structure": "a calculated one from the Materials Project"}, "values": {"electronic_permittivity": 4.79, "refractive_index": 2.19, "principal_refractive_indices": [2.188, 2.188, 2.193], "birefringence": 0.005, "reflectance_below_the_gap": 0.139, "electronic_polarisability_Å3_per_formula_unit": 33.5, "electronic_permittivity_tensor": [[4.79, 0, 0], [0, 4.79, 0], [0, 0, 4.81]], "born_charges_e": [{"site": "Mg1", "mean": 1.89, "tensor": [[1.87, 0, 0], [0, 1.89, 0], [0, 0, 1.91]]}, {"site": "Mg2", "mean": 1.96, "tensor": [[1.95, 0, 0], [0, 1.98, 0], [0, 0, 1.94]]}, {"site": "Te1", "mean": -1.89, "tensor": [[-1.88, 0, 0], [0, -1.88, 0], [0, 0, -1.9]]}, {"site": "Te2", "mean": -1.86, "tensor": [[-1.83, 0, 0], [0, -1.83, 0], [0, 0, -1.93]]}, {"site": "Se", "mean": -2.08, "tensor": [[-2.16, 0, 0], [0, -2.16, 0], [0, 0, -1.93]]}]}, "ground_state": {"method": "r²SCAN+rVV10", "program": "dft", "energy_above_hull_meV_per_atom": 19, "magnetic_order": "none"}, "notes_on_the_results": {"notes": ["The field's k-mesh was a little too coarse. So HSE06's response is corrected by two thirds of the change that r²SCAN shows from that mesh to a converged one, since HSE06's electronic permittivity changed by about that share in our tests. Uncorrected, the mean electronic permittivity is 4.65."]}, "run_times": {"this_property": ["HSE06 single point (8 atoms, 16 k-points): 14 s on 16 vCPUs (AMD EPYC).", "HSE06 DFPT permittivity and Born charges with their ground state (8 atoms, 16 k-points): 3.9 min on 16 vCPUs (AMD EPYC).", "r²SCAN DFPT permittivity and Born charges with their ground state (8 atoms, 16 k-points): 47 s on 4 vCPUs (AMD EPYC).", "r²SCAN DFPT permittivity and Born charges with their ground state (8 atoms, 72 k-points, further k-points of its own for the field's response): 16 s on 16 vCPUs (AMD EPYC).", "Together these used 74 vCPU-minutes."]}}